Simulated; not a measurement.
{"formula": "Ca2RuIr3Ga4", "space_group": "P-4m2", "property": "Mössbauer parameters", "of": {"nucleus": "99Ru"}, "method": {"name": "r²SCAN", "program": "dft", "known_error": "In our tests its isomer shifts missed 11 measured ones by 0.06 mm/s on average, of a range of 1.9."}, "notes": ["The parameters are for atoms at rest. Velocities are for the γ ray of 89.4 keV. The coupling is eQVzz, for the excited level's tabulated quadrupole moment Q of +231 mb (Stone, IAEA, INDC(NDS)-0833, 2021).", "The isomer shift is against Ru metal, from the density at the nucleus by a straight line that is fitted to the measured shifts of 11 sites. Four of those are complex ions, which we calculated in salts of our own choice. We haven't compared this nucleus's calculated couplings with measured ones.", "Spin–orbit coupling is left out, which can move the gradients at and beside Ir. In our tests it moved some heavy elements' by next to nothing, and Bi's in Bi₂Se₃ by over half."], "structure": {"cell": {"a": 4.248, "c": 10.077}, "sites": [["Ca", "2g", 0, 0.5, 0.2377], ["Ru", "1a", 0, 0, 0], ["Ir", "1b", 0.5, 0.5, 0], ["Ir", "2g", 0, 0.5, 0.6284], ["Ga", "1c", 0.5, 0.5, 0.5], ["Ga", "1d", 0, 0, 0.5], ["Ga", "2g", 0, 0.5, 0.8737]], "relaxed_in": "r²SCAN", "starting_structure": "a calculated one from the Alexandria database"}, "values": {"sites": {"Ru": {"isomer_shift_mm_per_s": -0.44, "quadrupole_coupling_mm_per_s": 0.51, "Vzz_1e21_V_per_m2": 6.52, "asymmetry": 0, "Vzz_axis": "along c"}}}, "ground_state": {"method": "r²SCAN", "program": "dft", "energy_above_hull_meV_per_atom": 45, "magnetic_order": "none"}, "notes_on_the_results": {"notes": ["By Löwdin's projections, Ru's d orbitals hold 7.56 electrons, and dxy + dx²−y² − (dxz + dyz)/2 − dz² is −0.23, with z along the axis of Vzz. These counts move charge from anions to cations, so they compare only between sites with like neighbours, and to about 0.03 electron. A positive imbalance makes Vzz more positive, but uneven p orbitals, which aren't counted, often outweigh it."]}, "run_times": {"this_property": ["r²SCAN single point with electric field gradients (10 atoms, 2,250 k-points): 32 s on 16 vCPUs (AMD EPYC).", "r²SCAN single point with electric field gradients (10 atoms, 1,024 k-points): 70 s on 4 vCPUs (AMD EPYC).", "r²SCAN single point (10 atoms, 486 k-points): 58 s on 4 vCPUs (AMD EPYC).", "Together these used 17 vCPU-minutes."]}}